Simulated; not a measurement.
{"formula": "Cs3V5O14", "space_group": "P31m", "property": "band gap under pressure", "method": {"name": "r²SCAN, from cells of slightly less and more volume with the shape and atoms relaxed, at 0 K", "program": "dft", "known_error": "In our tests of r²SCAN on nine mostly stiff crystals without moments, the gap's dE/d ln V was on average 1.0 eV from the measured one and its dE/dP 7 meV per GPa, though a soft crystal's error per GPa can be many times that."}, "notes": ["The remaining notes are on the crystal's structure and ground state.", "In our tests on thirteen oxides of pentavalent V, the gap in r²SCAN was from 13% narrower than the measured one to 30% wider, and more often wider."], "caution": "Some of these results are doubtful; see the notes after them.", "structure": {"cell": {"a": 8.666, "c": 5.889}, "sites": [["Cs", "3c", 0.3817, 0, 0], ["V", "2b", "1/3", "2/3", 0.4797], ["V", "3c", 0.7695, 0, 0.4974], ["O", "2b", "1/3", "2/3", 0.7556], ["O", "3c", 0.1667, 0, 0.4442], ["O", "3c", 0.7436, 0, 0.7663], ["O", "6d", 0.1691, 0.7087, 0.3783]], "relaxed_in": "r²SCAN", "starting_structure": "a guess, made by putting other elements into another crystal's structure, and relaxing or resizing it with learned potentials"}, "values": {"gap_slope_with_pressure_meV_per_GPa": 22.0, "gap_slope_with_log_volume_eV": -0.65, "least_direct_gap_slope_with_log_volume_eV": -0.51, "hydrostatic_bulk_modulus_GPa": 29.6}, "ground_state": {"method": "r²SCAN", "program": "dft", "energy_above_hull_meV_per_atom": 0, "band_gap_eV": 2.4, "magnetic_order": "none"}, "notes_on_the_results": {"notes": ["With 2% less and more volume (steps of 0.02 in ln V), and the shape and atoms relaxed, the pressure changes by +0.61 and −0.57 GPa, which is a bulk modulus of 29.6 GPa. Each 1% of volume changes a by 0.07% and c by 0.87%.", "The r²SCAN gap changes by +13 meV when squeezed and by −13 meV when stretched, so dE/d ln V is −0.65 eV and dE/dP is 22.0 meV per GPa.", "The least direct gap changes by +10 meV when squeezed and by −10 meV when stretched, so its dE/d ln V is −0.51 eV and its dE/dP is 17.2 meV per GPa.", "A slope of under 1 eV in the volume is within the method's error, so even its sign is unsure."]}, "run_times": {"this_property": ["r²SCAN relaxation in a fixed cell, 5 runs (22 atoms, 175 k-points): from 15 s (2 steps) to 52 s (7 steps) on 16 vCPUs (Intel Xeon), summing to 2.5 min.", "r²SCAN single point with band energies, 3 runs (22 atoms, 36 k-points, bands at 24 k-points): 8 to 10 s each on 16 vCPUs (Intel Xeon), summing to 28 s.", "Together these used 47 vCPU-minutes."]}}